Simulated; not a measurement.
{"formula": "AcScIrO6", "space_group": "P312", "property": "altermagnetism and spin splitting", "method": {"name": "r²SCAN", "program": "dft", "known_error": "Its classing of a given order agreed with a second analysis for all 137 antiferromagnets in our tests, so it is as sure as the calculated order and structure."}, "notes": ["These values belong to the calculated collinear order, which may well not be the real one, and another order would have others.", "The values leave out spin–orbit coupling.", "The remaining notes are on the crystal's structure and ground state.", "With spin–orbit coupling a gap in r²SCAN is usually too narrow, so it needn't be nearer the real one than the gap without.", "The magnetic orders were compared without spin–orbit coupling, which is strong on Ir, and can change which is lowest.", "r²SCAN can choose the wrong magnetic order, or give one to a crystal that really has none."], "caution": "The crystal's structure or ground state is in some doubt; see the notes after the results.", "structure": {"cell": {"a": 5.318, "c": 5.347}, "sites": [["Sc", "1a", 0, 0, 0], ["Ac", "1d", "1/3", "2/3", 0.5], ["Ir", "1e", "2/3", "1/3", 0], ["O", "6l", 0.3565, 0.0488, 0.794]], "relaxed_in": "r²SCAN", "starting_structure": "a calculated one from the Alexandria database"}, "values": {"is_altermagnet": false, "largest_spin_moment_within_a_sphere_μB": 1.17}, "ground_state": {"method": "r²SCAN", "program": "dft", "energy_above_hull_meV_per_atom": 9, "magnetic_order": "antiferromagnetic"}, "notes_on_the_results": {"notes": ["In the calculated order, spins are opposed in 2/3 of the Ir–Ir pairs at 5.32 Å and in all at 5.35 Å. The real crystal's pattern can be another.", "It isn't an altermagnet, since a translation takes one spin's atoms to the other's, which makes the two spins' bands the same at every k-point. None of the orders that were searched is one.", "The remaining notes are on the crystal's structure and ground state.", "Without a U, the gap in r²SCAN of a compound with moments on an open d shell can be several times too narrow."]}}